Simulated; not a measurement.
{"material": "amorphous SiO₂/largely crystalline HfO₂ with an oxide layer of 50% C and 50% Dy", "family": "dipole layers between amorphous silica and largely crystalline hafnia", "design": {"dopant": "Dy", "codopant": "C", "share": 50}, "added_cations_1e14_per_cm2": {"C": 3.63, "Dy": 3.63}, "method": "Learned potentials made this structure. NEP89 quenched the two films, and PET-MAD relaxed them, and then, with every mass set to 25 u, melted the middle of the stack at 5000 K, held it at 3200 K for 4.5 ps, cooled it to 1400 K in 9 ps and then to 100 K, and relaxed it. r²SCAN in our DFT code at 500 eV (PAW, Γ point, dipole correction) then relaxed it for up to 12 steps, towards 0.12 eV/Å. Atoms tagged 0 stayed where the potentials put them, and those tagged 2 moved as one body. The undoped stacks' and crystalline oxides' values were calculated beforehand in our DFT code, with the same PAW files. A threshold shift is the vacuum step of a blank, which is the same stack with a layer of HfO₂, less this stack's. The learned potential is poor for open 4f shells, so it melted Y in place of Dy, and only the DFT relaxation tells the two apart. There Dy is trivalent, with its 4f electrons held in the core, so their levels are left out of the gap. In trials with C alone, no chain of bonds joined the silica to the hafnia in 12 of 16 cells. The shift of such a cell is that of two separate faces with the oxide between them, and not of a bonded gate stack. About half of the carbon was free CO₂.", "check_against_measurements": "This method missed its check: for six elements, differences between mean shifts were 0.32 V off, where 0.25 was allowed and predicting no change gives 0.44. That supports a large change's direction, and not its size. The other quantities are unchecked. No measured shift was compared for C. Measured with Dy alone, in other stacks: about −0.25 V from a 1 nm cap, of which an unknown share reached the interface (Van Elshocht et al., Journal of Vacuum Science and Technology B 27, 209, 2009).", "limits": "There is no silicon channel, gate metal or fixed charge, and the layer was put at the interface by hand. The potentials have no explicit long-range electrostatics. PET-MAD's energies favour large dipoles more than r²SCAN's do, so it probably exaggerates differences between layers. The slab's free faces can set its gap. The melt's height is fixed by an assumed volume for each oxide, which the added thickness mostly repeats.", "note": "This is one small glass. Its step scatters from glass to glass by 0.6 to 1.2 V, depending on the layer, so only the mean of many is a prediction. A state's shares are as our DFT code divides it among the atoms, and another division would give other shares.", "caution": "Some of these results are doubtful; see the notes after them.", "zero_of_the_shifts": "The blank only adds HfO₂ to HfO₂, which should shift nothing, yet its vacuum step lies 0.26 ± 0.05 V from that of the stack with no layer, for an unknown cause. So the zero of these shifts is unsure by about that much, and those from the blank were mostly more negative than the measured ones.", "threshold_shift_of_all_cells_V": {"mean": -0.302, "standard_error": 0.087, "cells": 124, "mean_from_the_stack_with_no_layer": -0.033}, "r2SCAN": {"vacuum_step_hafnia_less_silica_eV": -0.734, "slab_gap_eV": 4.13, "highest_filled_state_shares": {"Si": 0.0, "O": 0.94, "Hf": 0.02, "Dy": 0.0, "C": 0.03}, "lowest_empty_state_shares": {"Si": 0.09, "O": 0.6, "Hf": 0.1, "Dy": 0.2, "C": 0.01}, "threshold_shift_V": -1.668, "largest_force_left_eV_per_angstrom": 0.366, "dopants": {"C": {"effective_coordination_number": 2.63, "oxygen_bond_angstrom": 1.25, "share_of_its_oxygens_on_Si": 0.09, "share_of_its_oxygens_on_Hf": 0.36}, "Dy": {"effective_coordination_number": 4.39, "oxygen_bond_angstrom": 2.217, "share_of_its_oxygens_on_Si": 0.71, "share_of_its_oxygens_on_Hf": 0.18}}, "Si_O_Si_bridges": 42, "oxygens_on_one_Si": 12, "O_O_bonds": 0}, "structure_from_the_learned_potentials": {"cell_angstrom": [10.5, 10.5, 30.0], "elements": "Si O O O O O Si Si Si O O Si O O O O Si O Si O O Si Si O O O Si O O Si O O Si Si O Si O Si O O Si Si Si O O O O O Si O O O O O O O O O Si O O O Si O Si O Si O O O Si O Hf Hf Hf O O O O O O O O O O O O Hf Hf Hf O O Hf Hf Hf O Hf Hf O Hf Hf O O O O O Hf O O O Hf Hf O Hf O O O Hf O Hf O O O O O O O O Hf O O O O O O Hf Hf Hf O Hf O O O O Dy O O O C O Dy C O Dy C O O O O O O O O C Dy O", "tags": "1110001011101001010110000001010001111000110010010101001010110110100101012222112221122111111211222121212111221111211122122111122222122121222111221111111111111111111111", "positions_angstrom": [[0.302, 9.886, 11.418], [9.12, 5.132, 9.921], [4.101, 2.743, 11.173], [1.648, 9.165, 5.719], [3.771, 7.743, 5.341], [7.476, 1.032, 5.982], [4.719, 2.767, 13.962], [8.667, 5.42, 8.395], [10.334, 5.151, 11.033], [3.16, 3.405, 13.882], [0.12, 3.65, 11.486], [5.131, 8.196, 6.128], [3.269, 7.523, 9.983], [7.151, 5.95, 8.276], [3.136, 3.356, 7.285], [9.484, 7.589, 14.128], [9.757, 3.975, 6.373], [9.428, 5.727, 12.28], [4.71, 3.02, 7.257], [6.279, 4.286, 10.695], [2.016, 4.067, 9.551], [0.182, 9.459, 6.335], [2.316, 7.725, 6.038], [6.136, 0.165, 8.004], [9.752, 8.157, 5.998], [8.655, 4.036, 7.562], [6.038, 0.501, 6.445], [0.224, 0.649, 10.362], [9.465, 2.635, 5.568], [1.881, 7.472, 10.844], [4.958, 1.707, 6.319], [1.26, 6.576, 5.618], [10.224, 6.617, 6.183], [5.103, 10.488, 12.368], [6.014, 3.596, 13.464], [5.459, 2.97, 10.343], [7.789, 7.784, 12.02], [5.891, 5.716, 7.287], [1.317, 1.88, 8.586], [0.708, 3.971, 7.09], [6.267, 0.288, 9.682], [8.532, 6.841, 13.131], [0.189, 0.71, 8.745], [9.818, 6.382, 7.754], [9.325, 9.845, 12.049], [0.458, 9.828, 7.911], [9.933, 0.17, 5.619], [4.965, 10.444, 10.692], [9.016, 1.282, 6.336], [5.104, 2.853, 15.607], [6.062, 6.858, 6.112], [6.644, 1.746, 10.385], [9.345, 1.273, 7.956], [4.539, 5.926, 8.178], [1.531, 10.241, 12.429], [2.402, 7.455, 7.648], [2.238, 7.678, 12.399], [9.585, 5.311, 5.445], [2.029, 4.091, 14.93], [0.765, 8.63, 10.511], [4.741, 8.423, 7.699], [0.889, 2.035, 19.058], [2.493, 9.07, 13.226], [5.104, 2.772, 8.801], [7.795, 9.371, 11.719], [5.697, 9.625, 5.622], [1.774, 3.389, 8.155], [1.059, 6.107, 10.694], [5.662, 4.224, 6.687], [6.671, 10.101, 12.647], [3.788, 7.325, 8.455], [7.441, 9.735, 10.158], [4.378, 4.424, 24.219], [7.878, 9.676, 24.237], [6.128, 1.759, 23.122], [7.878, 0.644, 22.845], [2.638, 7.249, 21.015], [8.092, 1.851, 18.951], [6.129, 8.382, 24.606], [4.379, 3.171, 22.634], [7.882, 8.426, 22.652], [6.406, 5.229, 17.137], [9.542, 4.617, 15.649], [6.126, 5.571, 24.652], [6.124, 0.325, 24.658], [10.144, 9.144, 16.562], [2.602, 2.016, 20.998], [2.627, 5.973, 19.427], [4.536, 8.627, 20.458], [6.003, 5.925, 18.902], [4.234, 2.028, 19.038], [4.378, 0.643, 22.837], [9.815, 6.146, 19.229], [0.823, 3.424, 20.484], [4.377, 9.678, 24.234], [0.877, 0.645, 22.838], [0.878, 4.425, 24.224], [7.789, 3.012, 20.486], [4.38, 8.423, 22.65], [3.954, 2.935, 17.253], [7.876, 4.424, 24.222], [9.341, 4.426, 20.234], [2.628, 0.328, 24.655], [6.06, 2.069, 21.078], [2.311, 3.446, 16.387], [4.75, 1.295, 13.29], [2.629, 7.014, 23.131], [9.624, 3.132, 24.597], [6.255, 9.599, 20.178], [9.678, 1.976, 20.995], [4.423, 3.308, 20.544], [0.948, 8.693, 20.543], [9.631, 8.384, 24.608], [7.817, 8.473, 20.479], [6.06, 7.22, 21.024], [1.065, 7.33, 19.034], [7.878, 5.899, 22.839], [9.627, 1.762, 23.126], [4.053, 4.555, 18.583], [9.629, 7.015, 23.132], [2.63, 5.572, 24.652], [4.357, 7.133, 19.008], [9.501, 9.765, 20.684], [9.769, 7.218, 20.93], [2.767, 9.77, 20.774], [2.629, 3.132, 24.59], [0.873, 3.172, 22.64], [9.629, 0.327, 24.659], [2.628, 1.761, 23.12], [7.877, 3.172, 22.637], [0.942, 4.856, 18.966], [9.628, 5.572, 24.652], [0.879, 5.897, 22.838], [8.821, 9.132, 18.35], [0.878, 8.422, 22.65], [9.711, 0.726, 19.268], [0.878, 9.679, 24.233], [6.128, 7.014, 23.13], [6.127, 3.13, 24.591], [2.554, 0.726, 19.365], [9.814, 1.289, 16.889], [6.222, 4.384, 20.131], [4.379, 5.897, 22.833], [2.628, 8.384, 24.604], [7.106, 4.39, 15.361], [1.891, 5.655, 14.974], [4.986, 10.028, 16.565], [3.235, 0.866, 17.157], [4.139, 10.34, 17.349], [8.837, 3.214, 14.106], [0.637, 7.397, 15.405], [9.485, 8.521, 17.424], [0.932, 10.048, 19.012], [1.986, 2.589, 11.051], [9.81, 3.789, 14.734], [3.907, 9.8, 18.548], [10.394, 0.623, 14.749], [2.017, 8.872, 14.708], [4.041, 9.421, 12.93], [2.676, 4.518, 20.805], [0.536, 3.443, 14.402], [7.442, 5.79, 13.72], [7.805, 6.787, 19.214], [10.114, 0.888, 15.829], [7.732, 4.067, 12.136], [9.548, 7.198, 17.352]]}, "structure_after_r2SCAN": {"cell_angstrom": [10.5, 10.5, 30.0], "elements": "Si O O O O O Si Si Si O O Si O O O O Si O Si O O Si Si O O O Si O O Si O O Si Si O Si O Si O O Si Si Si O O O O O Si O O O O O O O O O Si O O O Si O Si O Si O O O Si O Hf Hf Hf O O O O O O O O O O O O Hf Hf Hf O O Hf Hf Hf O Hf Hf O Hf Hf O O O O O Hf O O O Hf Hf O Hf O O O Hf O Hf O O O O O O O O Hf O O O O O O Hf Hf Hf O Hf O O O O Dy O O O C O Dy C O Dy C O O O O O O O O C Dy O", "tags": "1110001011101001010110000001010001111000110010010101001010110110100101012222112221122111111211222121212111221111211122122111122222122121222111221111111111111111111111", "positions_angstrom": [[0.331, 9.819, 11.38], [9.113, 5.116, 9.916], [4.193, 2.664, 11.186], [1.648, 9.165, 5.719], [3.771, 7.743, 5.341], [7.476, 1.032, 5.982], [4.836, 2.554, 13.822], [8.667, 5.42, 8.395], [10.39, 5.1, 10.954], [3.276, 3.185, 13.751], [0.138, 3.576, 11.354], [5.131, 8.196, 6.128], [3.296, 7.516, 9.988], [7.151, 5.95, 8.276], [3.136, 3.356, 7.285], [9.54, 7.416, 14.15], [9.757, 3.975, 6.373], [9.597, 5.643, 12.265], [4.71, 3.02, 7.257], [6.383, 4.207, 10.641], [2.097, 4.013, 9.563], [0.182, 9.459, 6.335], [2.316, 7.725, 6.038], [6.136, 0.165, 8.004], [9.752, 8.157, 5.998], [8.655, 4.036, 7.562], [6.038, 0.501, 6.445], [0.252, 0.612, 10.359], [9.465, 2.635, 5.568], [1.878, 7.419, 10.787], [4.958, 1.707, 6.319], [1.26, 6.576, 5.618], [10.224, 6.617, 6.183], [5.138, 10.276, 12.291], [6.158, 3.331, 13.315], [5.529, 2.907, 10.328], [7.886, 7.607, 11.977], [5.891, 5.716, 7.287], [1.317, 1.88, 8.586], [0.708, 3.971, 7.09], [6.314, 0.196, 9.66], [8.626, 6.679, 13.112], [0.189, 0.71, 8.745], [9.818, 6.382, 7.754], [9.351, 9.718, 11.982], [0.458, 9.828, 7.911], [9.933, 0.17, 5.619], [5.01, 10.314, 10.623], [9.016, 1.282, 6.336], [5.234, 2.592, 15.465], [6.062, 6.858, 6.112], [6.687, 1.655, 10.341], [9.345, 1.273, 7.956], [4.539, 5.926, 8.178], [1.557, 10.132, 12.407], [2.402, 7.455, 7.648], [2.134, 7.554, 12.372], [9.585, 5.311, 5.445], [2.141, 3.764, 14.85], [0.804, 8.6, 10.433], [4.741, 8.423, 7.699], [1.253, 1.344, 19.004], [2.51, 8.943, 13.177], [5.104, 2.772, 8.801], [7.841, 9.192, 11.657], [5.697, 9.625, 5.622], [1.774, 3.389, 8.155], [1.073, 6.067, 10.518], [5.662, 4.224, 6.687], [6.692, 9.868, 12.581], [3.788, 7.325, 8.455], [7.481, 9.611, 10.103], [4.778, 3.672, 24.173], [8.278, 8.925, 24.191], [6.528, 1.008, 23.076], [8.278, -0.107, 22.798], [3.015, 6.523, 20.99], [8.473, 1.122, 18.928], [6.529, 7.63, 24.56], [4.779, 2.419, 22.588], [8.281, 7.674, 22.606], [6.791, 4.777, 17.072], [9.671, 4.079, 15.56], [6.526, 4.82, 24.605], [6.524, -0.426, 24.612], [10.317, 8.722, 16.626], [3.015, 1.255, 20.93], [3.01, 5.274, 19.378], [4.939, 7.891, 20.48], [6.369, 5.277, 18.875], [4.539, 1.426, 18.87], [4.778, -0.108, 22.791], [10.197, 5.448, 19.162], [1.212, 2.709, 20.44], [4.777, 8.926, 24.188], [1.277, -0.107, 22.792], [1.278, 3.674, 24.178], [8.173, 2.314, 20.433], [4.78, 7.672, 22.604], [4.106, 2.415, 17.113], [8.276, 3.672, 24.176], [9.719, 3.716, 20.166], [3.028, -0.424, 24.609], [6.444, 1.344, 21.018], [2.486, 3.099, 16.276], [4.795, 1.065, 13.205], [3.029, 6.262, 23.085], [10.024, 2.38, 24.551], [6.624, 8.871, 20.166], [10.072, 1.267, 20.96], [4.819, 2.545, 20.48], [1.352, 7.977, 20.496], [10.031, 7.632, 24.561], [8.214, 7.758, 20.45], [6.468, 6.466, 20.979], [1.452, 6.631, 18.978], [8.278, 5.148, 22.793], [10.027, 1.011, 23.08], [4.398, 3.972, 18.418], [10.029, 6.263, 23.086], [3.03, 4.821, 24.606], [4.73, 6.498, 18.992], [9.906, 9.055, 20.713], [10.171, 6.49, 20.872], [3.217, 9.034, 20.58], [3.029, 2.381, 24.544], [1.273, 2.42, 22.594], [10.029, -0.424, 24.613], [3.028, 1.009, 23.074], [8.277, 2.42, 22.591], [1.328, 4.153, 18.955], [10.028, 4.821, 24.606], [1.279, 5.145, 22.792], [9.095, 8.484, 18.439], [1.278, 7.671, 22.604], [10.082, 0.01, 19.283], [1.278, 8.927, 24.187], [6.528, 6.263, 23.084], [6.526, 2.378, 24.545], [2.923, 0.042, 19.217], [10.156, 0.958, 16.754], [6.586, 3.637, 19.986], [4.779, 5.145, 22.787], [3.028, 7.633, 24.558], [7.288, 4.036, 15.214], [1.923, 5.323, 14.876], [5.12, 9.783, 16.129], [3.34, 0.414, 16.986], [4.318, 9.914, 17.018], [9.006, 2.884, 13.844], [0.803, 7.153, 15.282], [9.757, 7.968, 17.455], [1.282, 9.343, 18.981], [2.063, 2.556, 11.071], [9.96, 3.358, 14.57], [4.215, 9.238, 18.138], [10.158, 0.133, 14.594], [2.115, 8.731, 14.678], [4.051, 9.204, 12.786], [3.104, 3.784, 20.727], [0.702, 3.039, 14.251], [7.586, 5.545, 13.644], [8.205, 6.076, 19.184], [10.165, 0.501, 15.684], [7.895, 3.913, 12.017], [9.928, 6.674, 17.307]]}, "notes_on_the_results": {"known_limit": "Where our DFT code holds a lanthanide's 4f shell in the core, it uses pslibrary's PAW files with an added f projector. That projector was set by agreement with VASP, so a repeat in VASP isn't wholly independent. "}, "run_times": ["melt and quench of 2 cells with the learned potential PET-MAD, 64 runs (166 atoms): 3,417 to 6,874 s each on 4 vCPUs (AMD EPYC, Intel Xeon).", "r²SCAN relaxation in our DFT code, 124 runs (166 atoms): 164 to 922 s each on 16 vCPUs (AMD EPYC, Intel Xeon).", "HSE06 single point in our DFT code, 4 runs (166 atoms): 474 to 797 s each on 16 vCPUs (AMD EPYC, Intel Xeon)."]}